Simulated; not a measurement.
{"formula": "BaNbAs", "space_group": "P4/nmm", "property": "optical response and colour of a metal", "method": {"name": "r²SCAN+rVV10", "program": "dft", "known_error": "In our tests on 21 metals, its reflectance near 633 nm missed the measured one by 4 percentage points in the median, but by 19 to 28 in copper, TiN and AuAl₂, and in an earlier test by 38 in VN."}, "notes": ["The spectrum is that of independent particles, without local fields or spin–orbit coupling. The free electrons' damping isn't calculated, but taken as 0.1 eV. The transitions between bands are smeared by 0.1 eV, and their lifetimes, which would smooth peaks and dips, are left out.", "A reflectance is a flat surface's at normal incidence, and the colour is that of its mirror reflection in daylight. They and ε are means over polarisations. The film is free-standing and has that mean ε, and the sunlight is AM1.5G. The sphere is far smaller than the wavelength, and a value for a range is a mean over photon energy.", "Local fields would change ε most for light polarised perpendicular to its layers.", "The lowest plasmon is taken as the first energy at which ε₁ rises through zero with an ε₂ under 2, or under 5 if that zero is sharp. The strongest peak of energy loss can lie far higher. Over 8 eV ε₁ often grazes zero, so the plasmon can be many eV wide, and another zero could have counted. Its energy hasn't been tested against measurement."], "structure": {"origin_choice": 2, "cell": {"a": 4.039, "c": 11.071}, "sites": [["Ba", "2c", 0.25, 0.25, 0.3024], ["Nb", "2a", 0.75, 0.25, 0], ["As", "2c", 0.25, 0.25, 0.8385]], "relaxed_in": "r²SCAN+rVV10", "starting_structure": "a calculated one from the Alexandria database"}, "values": {"unscreened_plasma_energy_of_free_electrons_eV": 2.36, "least_unscreened_plasma_energy_over_polarisations_eV": 1.03, "polarisation_of_plasmon_and_onset": "across c", "lowest_plasmon_eV": 11.27, "interband_onset_eV": null, "reflectance_percent": {"450 nm": 42, "550 nm": 37, "633 nm": 35, "650 nm": 35}, "permittivity_at_633_nm": {"ε1": 7.4, "ε2": 9.1}, "interband_ε2": {"0.5 eV": 36, "0.75 eV": 14, "1 eV": 11, "1.25 eV": 9.3, "1.5 eV": 8.4, "2 eV": 9.2, "3 eV": 12, "5 eV": 7.8}, "colour_CIELAB": {"L*": 67, "a*": -1, "b*": -6, "C*": 6}, "sunlight_absorbed_by_an_opaque_piece_percent": 59, "daylight_through_a_10_nm_film_percent": 37, "width_of_hyperbolic_range_eV": 0.0, "absorption_of_a_small_sphere_in_water_um2_per_um3": {"400 to 700 nm": 14, "700 to 1350 nm": 9.2}, "mean_interband_ε2_from_800_to_2500_nm": 13}, "ground_state": {"method": "r²SCAN+rVV10", "program": "dft", "energy_above_hull_meV_per_atom": 107, "magnetic_order": "none"}, "notes_on_the_results": {"notes": ["The free electrons' plasma energy is 2.36 eV (2.8 across c and 1.0 along c). The plasmon is given for light polarised across c, where the crystal conducts best. That polarisation's ε₁ first rises through zero at 1.26 eV, but with an ε₂ of 8.3 that is too damped to count as a plasmon. The lowest zero that is sharp, or has little loss, is the plasmon at 11.27 eV.", "Up to 8 eV, the mean ε₂ of the transitions between bands has local peaks of 15 at 2.6 eV and 7.9 at 4.8 eV. For light polarised across c, the ε₂ of the transitions between bands is already over 1 at 0.3 eV, the lowest energy that is looked at, so no onset is given. A clear window, in which it stays under 1 just above the plasmon, is looked for only where the plasmon lies under 5 eV.", "Between 0.5 and 5 eV, a small sphere of it in water absorbs with its most prominent peak at 3.47 eV, where its cross-section for each volume is 47 μm² per μm³ and ε is −2.2 + 5.6i for the polarisation that absorbs most. The sphere's plasmon needs ε₁ near −3.5 and a small ε₂.", "From 0.3 eV, the lowest energy that is looked at, to 1.25 eV, ε₁ is negative for one polarisation and positive for another, and that is the widest of several such stretches. But to count as hyperbolic it has to be larger in size than ε₂ in both, and no such range is 0.05 eV wide. Within that stretch it comes nearest at 0.42 eV, where ε is −48 + 68i across c and 15 + 21i along c."]}, "run_times": {"this_property": ["r²SCAN+rVV10 single point with independent-particle optics (6 atoms, 324 k-points, 162-point k-mesh for the optics, 109 bands, k·p interpolation between the k-points): 65 s on 4 vCPUs (AMD EPYC)."]}}